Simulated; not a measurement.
{"formula": "LaPO4", "space_group": "P6_222", "property": "spin–orbit splittings at the band edges", "method": {"name": "r²SCAN with spin–orbit coupling", "program": "dft", "known_error": "In our tests on 11 semiconductors with no atom heavier than tellurium, r²SCAN's split-off energies were typically 5% under the measured ones (in Carrier and Wei, arXiv:cond-mat/0403409), while its gaps are usually too narrow, and its spin splittings have had only one test against measurement (Sakano et al., arXiv:1205.3005)."}, "notes": ["The bands, and so the gap, were made self-consistent with spin–orbit coupling, with no atom moved.", "Coordinates of k are in the reciprocal axes of the conventional cell.", "The remaining notes are on the crystal's structure and ground state.", "A real form can lie above another if it is made at high pressure or temperature. DFT can also misrank two forms, as r²SCAN puts rutile above anatase, and hcp Co above bcc.", "The gap in r²SCAN is typically 20 to 30% too narrow, by our tests."], "structure": {"cell": {"a": 7.239, "c": 6.464}, "sites": [["La", "3c", 0.5, 0, 0], ["P", "3d", 0.5, 0, 0.5], ["O", "12k", 0.136, 0.4477, 0.3121]], "relaxed_in": "r²SCAN", "starting_structure": "a calculated one from the Materials Project"}, "values": {"r²SCAN_gap_without_the_coupling_eV": 5.56, "r²SCAN_gap_with_the_coupling_eV": 5.52, "valence_top_at": "Γ", "conduction_bottom_at": "near k = (0, 0, 0.42)", "valence_spin_splitting_meV": 0, "valence_spin_splitting_coefficient_α_eV_Å": "under 0.05", "conduction_spin_splitting_meV": 15, "conduction_spin_splitting_coefficient_α_eV_Å": 0.1}, "measured": ["Measured on LaPO4 (P21/c): band gap 8.7 eV.", "Measured on LaPO4 (P21/c): optical gap 8.0 eV (host exciton creation energy near 10 K)."], "ground_state": {"method": "r²SCAN", "program": "dft", "energy_above_hull_meV_per_atom": 36, "magnetic_order": "none"}, "notes_on_the_results": {"notes": ["Without the coupling, neither edge is a threefold level that lies clear of the other bands, so no split-off energy is given.", "Spins at the valence edge: the band's two branches lie within 1 meV of each other. Near Γ they have no splitting that is linear in k, or one with a coefficient under 0.05 eV Å.", "Spins at the conduction edge: the band's two branches lie 15 meV apart. The edge lies 0.081 Å⁻¹ from A, where time reversal makes them meet, and 5.7 meV lower than the band there. Near A they part by 2αk, with a linear coefficient α of 0.10 eV Å along [0 0 1] and 0.06 across it. The spins point towards the point or away from it, in a radial pattern. Their component along any one axis makes up at most 52% of their squared length, with each direction of k weighted by its splitting squared. By the same measure, Rashba's pattern makes up 0%.", "The remaining notes are on the crystal's structure and ground state.", "The crystal lies 36 meV per atom above another structure of this formula, a measured one (COD 9001647) in space group P2_1/c."]}, "run_times": {"this_property": ["r²SCAN+SOC single point with band energies (18 atoms, 4×4×4 k-mesh, with a search for the band edges over many further k-points): 36 s on 16 vCPUs (AMD EPYC)."]}}